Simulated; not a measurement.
{"formula": "CsK2(O2)3", "space_group": "P6/mmm", "property": "electric field gradients and quadrupole couplings", "method": {"name": "r²SCAN", "program": "dft", "known_error": "In our tests on 74 crystals, none a known magnet or with a U, 83 quadrupole couplings lay typically 10% from the measured ones, but small ones can be far off, and in four salts with nearly degenerate d orbitals Fe's Mössbauer splittings were mostly 1.6 to 3 times too large."}, "notes": ["The gradients are for atoms at rest. Vzz is the tensor's principal value of largest size. A coupling is the size of eQVzz/h, for the isotope's tabulated quadrupole moment Q (Stone, IAEA, INDC(NDS)-0833, 2021).", "The gradients are those of the magnetic state, whose order, uneven filling of the orbitals or slight distortion can give a site a gradient or an asymmetry that the structure's symmetry forbids. Where it makes a site's atoms differ, the largest is given. An NQR line leaves out the hyperfine field of that order, which would split it.", "The remaining notes are on the crystal's structure and ground state.", "A non-collinear magnetic order, of which none was calculated, may be lower.", "Where the moments lie on non-metals, the gap in r²SCAN can be far narrower than a hybrid functional's.", "r²SCAN can choose the wrong magnetic order, or give one to a crystal that really has none."], "caution": "Some of these results are doubtful; see the notes after them.", "structure": {"cell": {"a": 7.195, "c": 3.828}, "sites": [["Cs", "1a", 0, 0, 0], ["K", "2d", "1/3", "2/3", 0.5], ["O", "6j", 0.4075, 0, 0]], "relaxed_in": "r²SCAN", "starting_structure": "a calculated one from the Alexandria database"}, "values": {"sites": {"Cs": {"Vzz_1e21_V_per_m2": 20.6, "asymmetry": 0.0, "isotope": "133Cs", "quadrupole_coupling_size_MHz": 1.71, "highest_NQR_line_MHz": 0.365}, "K": {"Vzz_1e21_V_per_m2": 0.194, "asymmetry": 0.29, "Vzz_axis": "at right angles to c", "isotope": "39K", "quadrupole_coupling_size_MHz": 0.283, "highest_NQR_line_MHz": 0.143}, "O": {"Vzz_1e21_V_per_m2": -24.9, "asymmetry": 0.82, "isotope": "17O", "quadrupole_coupling_size_MHz": 15.4, "highest_NQR_line_MHz": 4.2}}}, "ground_state": {"method": "r²SCAN", "program": "dft", "energy_above_hull_meV_per_atom": 49, "magnetic_order": "antiferromagnetic"}, "notes_on_the_results": {"notes": ["Where the asymmetry is near 1, Vzz's sign and axis say little.", "The remaining notes are on the crystal's structure and ground state.", "In its magnetic order, a distortion strains the crystal by up to 0.3% and shifts atoms by up to 0.03 Å, which is averaged out in the structure that is given."]}, "run_times": {"this_property": ["r²SCAN single point with electric field gradients (18 atoms, 8×8×8 k-mesh, spin-polarised): 39 s on 16 vCPUs (Intel Xeon)."]}}